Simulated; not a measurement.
{"formula": "Y5MgAl3", "space_group": "P6_3/mcm", "property": "optical response and colour of a metal", "method": {"name": "r²SCAN", "program": "dft", "known_error": "In our tests on 21 metals, its reflectance near 633 nm missed the measured one by 4 percentage points in the median, but by 19 to 28 in copper, TiN and AuAl₂, and in an earlier test by 38 in VN."}, "notes": ["The spectrum is that of independent particles, without local fields or spin–orbit coupling. The free electrons' damping isn't calculated, but taken as 0.1 eV. The transitions between bands are smeared by 0.1 eV, and their lifetimes, which would smooth peaks and dips, are left out.", "A reflectance is a flat surface's at normal incidence, and the colour is that of its mirror reflection in daylight. They and ε are means over polarisations. The film is free-standing and has that mean ε, and the sunlight is AM1.5G. The sphere is far smaller than the wavelength, and a value for a range is a mean over photon energy. The dip is the lowest clear local minimum from 390 to 750 nm, and its place is only rough.", "The lowest plasmon is taken as the first energy at which ε₁ rises through zero with an ε₂ under 2, or under 5 if that zero is sharp. The strongest peak of energy loss can lie far higher. Over 8 eV ε₁ often grazes zero, so the plasmon can be many eV wide, and another zero could have counted. Its energy hasn't been tested against measurement."], "values": {"unscreened_plasma_energy_of_free_electrons_eV": 2.13, "least_unscreened_plasma_energy_over_polarisations_eV": 1.81, "polarisation_of_plasmon_and_onset": "along c", "lowest_plasmon_eV": 12.94, "interband_onset_eV": null, "reflectance_percent": {"450 nm": 44, "550 nm": 47, "633 nm": 48, "650 nm": 50}, "permittivity_at_633_nm": {"ε1": -1.3, "ε2": 12}, "dip_in_reflectance": {"wavelength_nm": 390, "reflectance_percent": 43}, "interband_ε2": {"0.5 eV": 49, "0.75 eV": 39, "1 eV": 41, "1.25 eV": 31, "1.5 eV": 24, "2 eV": 12, "3 eV": 11, "5 eV": 6.8}, "plasmonic_quality_−ε1/ε2_at_633_nm": 0.11, "colour_CIELAB": {"L*": 74, "a*": 1, "b*": 2, "C*": 3}, "sunlight_absorbed_by_an_opaque_piece_percent": 45, "daylight_through_a_10_nm_film_percent": 34, "width_of_hyperbolic_range_eV": 0.0, "absorption_of_a_small_sphere_in_water_um2_per_um3": {"400 to 700 nm": 20, "700 to 1350 nm": 5.8}, "mean_interband_ε2_from_800_to_2500_nm": 36}, "structure": {"cell": {"a": 9.059, "c": 6.525}, "sites": [["Y", "4d", "1/3", "2/3", 0], ["Y", "6g", 0.3065, 0, 0.25], ["Mg", "2b", 0, 0, 0], ["Al", "6g", 0.6442, 0, 0.25]], "relaxed_in": "r²SCAN", "starting_structure": "a calculated one from the Alexandria database"}, "ground_state": {"method": "r²SCAN", "program": "dft", "energy_above_hull_meV_per_atom": 29, "magnetic_order": "none"}, "notes_on_the_results": {"notes": ["The free electrons' plasma energy is 2.13 eV (1.8 across c and 2.7 along c). The plasmon is given for light polarised along c, where the crystal conducts best. That polarisation's ε₁ first rises through zero at 0.69 eV, but with an ε₂ of 37 that is too damped to count as a plasmon. The lowest zero that is sharp, or has little loss, is the plasmon at 12.94 eV.", "For light polarised along c, the ε₂ of the transitions between bands is already over 1 at 0.3 eV, the lowest energy that is looked at, so no onset is given. A clear window, in which it stays under 1 just above the plasmon, is looked for only where the plasmon lies under 5 eV.", "At 633 nm, depending on the polarisation, it reflects 50% across c and 45% along c, a contrast of 5 points.", "The absorption of a small sphere of it in water has no strong, clear peak between 0.5 and 5 eV, but rises to 79 μm² per μm³ by 5 eV. The sphere's plasmon needs ε₁ near −3.5 and a small ε₂.", "From 2.06 eV to 3.14 eV, ε₁ is negative for one polarisation and positive for another, and that is the widest of several such stretches. But to count as hyperbolic it has to be larger in size than ε₂ in both, and no such range is 0.05 eV wide. Within that stretch it comes nearest at 2.28 eV, where ε is −1.9 + 13i across c and 1.6 + 10i along c."]}, "run_times": {"this_property": ["r²SCAN single point with independent-particle optics (18 atoms, 175 k-points, 254 bands, k·p interpolation between the k-points): 2.2 min on 4 vCPUs (AMD EPYC)."]}}